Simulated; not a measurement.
{"formula": "Ca2CrNbO6", "space_group": "P2_1/c", "property": "core-level shift in X-ray photoemission", "of": {"line": "Nb 3d", "reference": "niobium, in space group 229"}, "method": {"name": "r²SCAN without a U or spin–orbit coupling, with a core electron taken out of one atom in a supercell of 80 atoms, and the valence electrons relaxed (ΔSCF). Our own script subtracts the reference crystal's result", "program": "VASP 6.6.1, with our DFT code and pydefect 0.10.1 for a charged supercell's images", "known_error": "Our only tests on magnets were ten lines of Fe, Co, Ni, NiO, Co₃Sn₂S₂, CuBi₂O₄ and VN (to which r²SCAN gives moments), of which divalent Cu's lay 1.5 eV below the measured one, and the others from 0.7 below to 0.4 above, while in ionic oxides without moments most lines were about 1 eV too high."}, "notes": ["The hole leaves the supercell charged. The screening part includes a correction of +0.38 eV for its periodic images, with the electrons' permittivity of 5.6 to 5.7 that our DFT code gives in PBEsol+U.", "Counted from the valence band's top, as the known error's measurements of such crystals are too, a shift tells as much of that top as of the atom's charge. Counted from the Fermi level, as most spectra are, the line would lie higher by up to that top's real distance from the conduction band. The top is r²SCAN's, whose error differs between kinds of state, so a small shift between two crystals with unlike tops may be the functional's.", "A positive shift is a higher binding energy than the reference's. The initial-state part is from the level's depth in the ground state, and the screening part is positive where the hole is screened less well than in the reference. Satellites, vibrations and surfaces are left out.", "The level's depth is from the crystal's own cell, and the screening part from two runs of the supercell with the same settings, with the hole and without. There the hole's atom is a species of its own, and the others may have softer PAW files.", "The reference was calculated at its measured structure.", "The remaining notes are on the crystal's structure and ground state.", "In our tests on oxides, the gap in r²SCAN with a U missed measured ones by 0.5 eV on average, and was about as often too wide as too narrow.", "r²SCAN+U can choose the wrong magnetic order, or give one to a crystal that really has none."], "structure": {"cell": {"a": 5.403, "b": 5.518, "c": 9.39, "beta": 124.93}, "sites": [["Ca", "4e", 0.2382, 0.0462, 0.7486], ["Cr", "2a", 0, 0, 0], ["Nb", "2d", 0.5, 0, 0.5], ["O", "4e", 0.1634, 0.2069, 0.4573], ["O", "4e", 0.2494, 0.7084, 0.4551], ["O", "4e", 0.3339, 0.0234, 0.25]], "relaxed_in": "r²SCAN+U (U = 1 eV on Cr)", "starting_structure": "a calculated one from the Open Quantum Materials Database"}, "values": {"binding_energy_from_the_valence_band_top_eV": 205.69, "binding_energy_shift_eV": 3.39, "initial_state_part_eV": 1.87, "screening_part_eV": 1.51, "counted_from": "the valence band's top", "reference_counted_from": "the Fermi level"}, "ground_state": {"method": "r²SCAN+U", "program": "our DFT code", "energy_above_hull_meV_per_atom": 0, "magnetic_order": "antiferromagnetic"}, "notes_on_the_results": {"notes": ["The spins were started in the crystal's antiferromagnetic order, but without its U. The reference, niobium, is calculated with no moments allowed, so any shift includes what the moments themselves do."]}, "run_times": {"this_property": ["Our DFT code, PBEsol+U DFPT permittivity and Born charges with their ground state (20 atoms, 90 k-points, further k-points of its own for the field's response, spin-polarised): 1.9 min on 16 vCPUs (AMD EPYC).", "pydefect, image-charge correction: 2 s on 4 vCPUs (AMD EPYC).", "Its runs, timed or not, include those on its reference."]}}